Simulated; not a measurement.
{"formula": "NiV2Se6", "space_group": "C2/m", "property": "magnetic ground state among collinear orders", "method": {"name": "r²SCAN+rVV10", "program": "dft", "known_error": "On metals of V to Ni other than oxides and halides in our tests, it told rightly whether a magnet has a net moment or is an antiferromagnet in 82 of 96, made strong magnets' net moments 14% too large on average, and gave moments to 13 of 22 that have no magnetic order. Its competing phases and elements may have used any of our builds. Put on one zero, their energies agreed within 0.13 meV per atom in nine of ten, but about one magnetic run in fifty ended in another state."}, "structure": {"cell": {"a": 12.425, "b": 3.223, "c": 10.078, "beta": 117.82}, "sites": [["Ni", "2a", 0, 0, 0], ["V", "4i", 0.3261, 0, 0.713], ["Se", "4i", 0.0043, 0, 0.2312], ["Se", "4i", 0.2087, 0, 0.1236], ["Se", "4i", 0.3352, 0, 0.4587]], "relaxed_in": "r²SCAN+rVV10", "starting_structure": "a calculated one from the Alexandria database"}, "values": {"magnetic_order": "none", "kind_of_order_is_decided_in_this_method": true, "net_moment_μB_per_formula_unit": 0.0}, "ground_state": {"method": "r²SCAN+rVV10", "program": "dft", "energy_above_hull_meV_per_atom": 76}, "notes_on_the_results": {"notes": ["No lower state came from starting with parallel or opposed spins."]}}